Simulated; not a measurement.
{"formula": "Y2CoCuC", "space_group": "P4/mmm", "property": "Bader charges", "method": {"name": "r²SCAN, with Bader's analysis of the density", "program": "our DFT code", "known_error": "In our tests on over 100 crystals, our DFT code's and VASP's mean charges of an element differed by 0.01 e in the median, and by about 0.3 e at most, in perchlorates, where our DFT code's match a calculation with all the electrons."}, "notes": ["A Bader charge is not an oxidation state: in a salt it's usually smaller, and in an alloy it also counts how the atoms share the space.", "Our own script averages the atoms' charges, and gives any maximum of the density on a bond between two like atoms of a non-metal or metalloid to those atoms.", "Electrons between the atoms, as in an electride, count as an atom's unless the density has a maximum there.", "The remaining notes are on the crystal's structure and ground state.", "r²SCAN puts the magnetic metals Cr, Fe and Co too low in energy beside many of their compounds, so one that has been made can seem unstable, most of all where that element is among its competing phases."], "caution": "The crystal's structure or ground state is in some doubt; see the notes after the results.", "structure": {"cell": {"a": 4.944, "c": 3.588}, "sites": [["Y", "2e", 0, 0.5, 0.5], ["Co", "1a", 0, 0, 0], ["Cu", "1c", 0.5, 0.5, 0], ["C", "1b", 0, 0, 0.5]], "relaxed_in": "r²SCAN", "starting_structure": "a calculated one from the Open Quantum Materials Database"}, "values": {"mean_charges_e": {"Y": 1.67, "Co": -0.34, "Cu": -1.32, "C": -1.68}, "mean_basin_volumes_Å3": {"Y": 15.7, "Co": 17.7, "Cu": 25.4, "C": 13.3}}, "ground_state": {"method": "r²SCAN", "program": "our DFT code", "energy_above_hull_meV_per_atom": 1, "magnetic_order": "antiferromagnetic"}, "notes_on_the_results": {"notes": ["The remaining notes are on the crystal's structure and ground state.", "DFT often gives a metal weak moments that the real one lacks, so this one's may not be real."]}, "run_times": {"this_property": ["Our DFT code, r²SCAN single point with Bader charges (10 atoms, 490 k-points, spin-polarised): 50 s on 4 vCPUs (AMD EPYC)."]}}